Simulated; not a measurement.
{"formula": "CrBr3", "space_group": "R-3", "property": "relaxed structure and ground state", "method": {"name": "MS2", "program": "VASP 6.6.1", "in_general": "The crystal is relaxed with density functional theory in VASP, a plane-wave PAW code, using MS2, a meta-GGA functional, with spin. DFT starts from a learned potential's guess (PET-MAD or PET-OMat) where that lies near the starting structure, and from the starting structure too where the guess goes far. A few collinear magnetic orders are tried wherever a moment survives, and the relaxation keeps the starting symmetry unless such an order lowers it. All this is at 0 K, for perfectly ordered crystals, without zero-point energy, spin–orbit coupling, a Hubbard U or long-range dispersion forces. VASP gives the energies, forces and stresses, and our own optimiser moves the atoms and the cell, with the stress corrected for the finite cutoff. In our tests, runs on one structure settled in states up to 0.17 eV per atom apart, and volumes were up to 8% too small.", "caveats": ["It is sometimes given in P3, a subgroup of this structure's R-3."]}, "caution": "Some of these results are doubtful; see the notes after them.", "values": {"volume_Å3_per_atom": 28.98, "density_g_per_cm3": 4.18, "formation_energy_eV_per_atom": -1.001, "band_gap_eV": 2.63, "least_direct_gap_eV": 2.67, "magnetic_order": "ferromagnetic", "net_spin_moment_μB_per_formula_unit": 3.0, "largest_atomic_spin_moment_μB": 2.75}, "structure": {"cell": {"a": 6.382, "c": 19.718}, "sites": [["Cr", "6c", 0, 0, 0.1666], ["Br", "18f", -0.0236, 0.31, 0.0941]], "relaxed_in": "MS2", "starting_structure": "a measured one from the Crystallography Open Database", "before_relaxation": {"space_group": "R-3", "cell": {"a": 6.26, "c": 18.2}, "sites": [["Cr", "6c", 0, 0, 0.1667], ["Br", "18f", 0, 0.3333, 0.0887]]}}, "measured": ["Measured at an unlisted temperature: a = 6.260 Å and c = 18.200 Å (Kongelige Norske Videnskapers Selskab, Forhandlinger 5, 42, 1932; COD 1010151). Cells that old were often given in kX units, and so may be 0.2% too short. The relaxed volume is 12.6% larger. In the measured cell, the relaxed fractional coordinates put every atom within 0.18 Å of its measured place."], "notes_on_the_results": {"notes": ["Relaxed CrBr₃: space group R-3, 8 atoms in the primitive cell, 28.98 Å³ per atom, 4.18 g/cm³", "Neighbours: Cr has 6 Br (3 at 2.50 and 3 at 2.51 Å) [CrBr₆ octahedron, angles 85 to 94°]. Br has 2 Cr at 2.50 and 2.51 Å (95° apart). The shortest Cr–Cr distance is 3.68 Å.", "The strongest bonds, judged by their lengths, form layers, and the shortest contact between those is Br–Br at 4.24 Å.", "DFT ends in this structure both from the starting structure and from a learned potential's guess.", "Formation energy: −1.001 eV per atom, from antiferromagnetic bcc Cr (space group Im-3m) and solid Br₂ (space group Cmce).", "Magnetism: undecided, since the lowest states are too close to rank with confidence. One has opposed spins and no net moment, and the results here are for another, which is ferromagnetic, with a net moment of 3.00 μB per formula unit (μ₀M = 0.302 T). The moments within atomic spheres, whose radii are about 0.4 of each atom's shortest bond and so grow with it, are Cr 2.75 μB.", "This is the lowest state found from 15 collinear starts. On the structure relaxed from parallel spins, rougher runs with fewer k-points give the states these energies in meV per Cr, by the share of Cr–Cr pairs that are opposed: parallel, 0; none at 3.68 Å, all at 6.57 Å and none at 7.37 Å, 0.0; 1/3 at 3.68 Å, all at 6.57 Å and 2/3 at 7.37 Å, +1.7; 1/3 at 3.68 Å, none at 6.57 Å and all at 7.37 Å, +2.0; all at 3.68 Å, all at 6.57 Å and all at 7.37 Å, +6.2. With each relaxed and with the full k-points, the best other state lies within 0.1 meV per Cr of it. The gap depends on the order: in MS2 and on the same k-points, the other state, with opposed spins and no net moment, has a gap that is 0.09 eV wider. The list leaves out further states, from +2.6 up.", "Band gap (MS2): 2.63 eV, indirect, from the zone-boundary point k = (0.5, 0, 0.5) to a point near k = (0.23, 0.32, 1.05). Both edges belong to the majority spin. The least direct gap within one spin is 2.67 eV, at a point near k = (0.29, 0.19, 1.07). Here k is in the reciprocal axes of the conventional cell."]}, "run_times": {"this_calculation": ["VASP, MS2 single point, 12 runs (light settings): from 2.6 min (8 atoms, 25 k-points, spin-polarised) to 9.0 min (16 atoms, 16 k-points, spin-polarised) on 4 vCPUs, summing to 59 min.", "VASP, MS2 single point, 8 runs (spin-polarised, light settings): from 4.9 min (16 atoms, 16 k-points) to 16 min (32 atoms, 8 k-points) on 16 vCPUs (AMD EPYC), summing to 66 min.", "The learned potential PET-OMat, finite-difference Hessian to precondition DFT's relaxation, 7 runs: from 7 s (8 atoms) to 14 s (32 atoms) on 4 vCPUs (AMD EPYC), summing to 76 s.", "VASP, MS2 relaxation, 5 runs (8 atoms, spin-polarised): from 11 min (25 k-points, 5 steps) to 31 min (98 k-points, 5 steps) on 16 vCPUs, summing to 93 min.", "VASP, MS2 relaxation, 2 runs (spin-polarised, 3 steps): 41 min (16 atoms, 64 k-points) and 2.1 h (32 atoms, 32 k-points) on 32 vCPUs (AMD EPYC).", "VASP, MS2 single point with band energies (8 atoms, 128 k-points, bands at 132 k-points, spin-polarised): 20 min on 16 vCPUs (AMD EPYC).", "Together these used 141 vCPU-hours."]}}